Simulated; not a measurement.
{"formula": "Sr2UAmO6", "space_group": "P2_1/c", "property": "Bader charges", "method": {"name": "r²SCAN+U (U = 1 eV on uranium), with Bader's analysis of the density", "program": "our DFT code", "known_error": "In our tests on over 100 crystals, our DFT code's and VASP's mean charges of an element differed by 0.01 e in the median, and by about 0.3 e at most, in perchlorates, where our DFT code's match a calculation with all the electrons."}, "notes": ["A Bader charge is not an oxidation state: in a salt it's usually smaller, and in an alloy it also counts how the atoms share the space.", "Our own script averages the atoms' charges, and gives any maximum of the density on a bond between two like atoms of a non-metal or metalloid to those atoms.", "The values leave out spin–orbit coupling.", "The remaining notes are on the crystal's structure and ground state.", "Nearly all the compounds of Am from which the hull is built are copies of like elements' compounds, so a missing competing phase is likelier than usual.", "A partly filled 5f shell has several states in r²SCAN, and a calculation can end in one that is up to 0.1 eV per atom above the lowest, with another gap and another ranking of the magnetic orders. In our tests against measurement, r²SCAN bound trivalent americium too weakly, by about 0.8 eV for each Am atom, and tetravalent by 0.4. So it can make americium divalent where it really isn't.", "The ground state's moments on uranium and americium are the spins alone, without the orbital moments that spin–orbit coupling brings. The real moments on uranium and americium, and their order, may be quite different, or they may vanish.", "r²SCAN puts the filled 5f levels of americium too high and the empty ones too low, so the real gap may be much wider than r²SCAN's, as it was by 1.5 to 2 eV in our tests of three dioxides.", "The ground state's two gaps alone don't show whether spin–orbit coupling has inverted the bands.", "With spin–orbit coupling a gap in r²SCAN+U is usually too narrow, unless the bands are inverted, so it needn't be nearer the real one than the gap without.", "r²SCAN+U can choose the wrong magnetic order, or give one to a crystal that really has none."], "values": {"mean_charges_e": {"Sr": 1.61, "U": 2.75, "Am": 2.06, "O": -1.34}, "mean_basin_volumes_Å3": {"Sr": 17.2, "U": 15.4, "Am": 17.7, "O": 15.3}}, "structure": {"cell": {"a": 6.02, "b": 6.167, "c": 10.484, "beta": 125.22}, "sites": [["Sr", "4e", 0.2648, 0.0465, 0.7519], ["U", "2a", 0, 0, 0], ["Am", "2d", 0.5, 0, 0.5], ["O", "4e", 0.1306, 0.0502, 0.2397], ["O", "4e", 0.2564, 0.7138, 0.0652], ["O", "4e", 0.3397, 0.1924, 0.0527]], "relaxed_in": "r²SCAN+U (U = 1 eV on uranium)", "starting_structure": "a guess, made by putting other elements into another crystal's structure, with its cell estimated from like compounds, by learned potentials and a fit to DFT's volumes"}, "ground_state": {"method": "r²SCAN+U", "program": "our DFT code", "energy_above_hull_meV_per_atom": 0, "magnetic_order": "ferromagnetic"}, "run_times": {"this_property": ["Our DFT code, r²SCAN+U single point with Bader charges (20 atoms, 120 k-points, spin-polarised): 89 s on 16 vCPUs (Intel Xeon)."]}}